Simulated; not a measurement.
{"formula": "Pd4PtAu7", "space_group": "P-3m1", "property": "electric field gradients and quadrupole couplings", "method": {"name": "r²SCAN", "program": "dft", "known_error": "In our tests on 74 crystals, 83 quadrupole couplings of various elements lay typically 10% from the measured ones, and within 25% four times in five, though small ones can be far off."}, "notes": ["Spin–orbit coupling is left out, which can move the gradients at and beside Pt and Au. In our tests it moved some heavy elements' by next to nothing, and Bi's in Bi₂Se₃ by over half."], "caution": "Some of these results are doubtful; see the notes after them.", "values": {"sites": null}, "structure": {"cell": {"a": 2.858, "c": 27.845}, "sites": [["Pd", "2d", "1/3", "2/3", 0.1661], ["Pd", "2d", "1/3", "2/3", 0.4176], ["Pt", "1a", 0, 0, 0], ["Au", "1b", 0, 0, 0.5], ["Au", "2c", 0, 0, 0.2481], ["Au", "2d", "1/3", "2/3", 0.6646], ["Au", "2d", "1/3", "2/3", 0.916]], "relaxed_in": "r²SCAN", "starting_structure": "a calculated one from the Alexandria database"}, "ground_state": {"method": "r²SCAN", "program": "dft", "energy_above_hull_meV_per_atom": 46, "magnetic_order": "none"}, "notes_on_the_results": {"notes": ["The gradients are for atoms at rest. Vzz is the tensor's principal value of largest size, in 10²¹ V/m², and η its asymmetry. C_Q is the size of eQVzz/h, for ¹⁹⁷Au, which has spin 3/2 and Q = +547 mb (Stone, IAEA, INDC(NDS)-0833, 2021). A site's number counts its element's sites in the structure's order. None is given as a value, since a gradient at Au didn't settle.", "At Au1, Vzz = −2.15 along c and η = 0, so ¹⁹⁷Au has C_Q = 28.5 MHz and its NQR line at 14.2 MHz. A coarser mesh of k-points changes it by 19%.", "The gradient at Au2 didn't settle, since its Vzz of about +0.46 changes by 0.36 on a coarser mesh of k-points.", "The gradient at Au3 didn't settle, since its Vzz of about +0.32 changes by 0.43 on a coarser mesh of k-points.", "At Au4, Vzz = −4.30 along c and η = 0, so ¹⁹⁷Au has C_Q = 56.9 MHz and its NQR line at 28.5 MHz. A coarser mesh of k-points changes it by 8%.", "By Löwdin's projections, Au1's d orbitals hold 9.74 electrons, and dxy + dx²−y² − (dxz + dyz)/2 − dz² is 0.00, with z along the axis of Vzz; Au4's d orbitals hold 9.74 electrons, and dxy + dx²−y² − (dxz + dyz)/2 − dz² is +0.02, with z along the axis of Vzz. These counts move charge from anions to cations, so they compare only between sites with like neighbours, and to about 0.03 electron. A positive imbalance makes Vzz more positive, but uneven p orbitals, which aren't counted, often outweigh it.", "Vzz at other sites: Pd1 −1.35, Pd2 −1.32, Pt −6.02. Vzz at Pd is unsure, since it changes much with the k-points.", "At another element's site that isn't called unsure, a coarser mesh of k-points may change the gradient by up to a quarter, or by 0.04 × 10²¹ V/m² where it is small."]}, "run_times": {"this_property": ["r²SCAN single point with electric field gradients (12 atoms, 1,152 k-points, 800 eV cutoff): 29 s on 16 vCPUs (AMD EPYC).", "r²SCAN single point with electric field gradients (12 atoms, 576 k-points, 800 eV cutoff): 2.9 min on 4 vCPUs (Intel Xeon).", "r²SCAN single point (12 atoms, 576 k-points): 78 s on 4 vCPUs (Intel Xeon).", "Together these used 24 vCPU-minutes."]}}